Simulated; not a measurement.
{"formula": "Hf2FeCoPt2Al2", "space_group": "P-4m2", "property": "Bader charges", "method": {"name": "r²SCAN, with Bader's analysis of the density", "program": "our DFT code", "known_error": "In our tests on over 100 crystals, our DFT code's and VASP's mean charges of an element differed by 0.01 e in the median, and by about 0.3 e at most, in perchlorates, where our DFT code's match a calculation with all the electrons."}, "notes": ["Sites are numbered by element in the order of the structure's list, and are given only where an element's atoms differ by 0.05 e or more.", "A Bader charge is not an oxidation state: in a salt it's usually smaller, and in an alloy it also counts how the atoms share the space.", "Our own script averages the atoms' charges, and gives any maximum of the density on a bond between two like atoms of a non-metal or metalloid to those atoms.", "Electrons between the atoms, as in an electride, count as an atom's unless the density has a maximum there.", "The values leave out spin–orbit coupling.", "The remaining notes are on the crystal's structure and ground state.", "r²SCAN puts the magnetic metals Cr, Fe and Co too low in energy beside many of their compounds, so one that has been made can seem unstable, most of all where that element is among its competing phases.", "r²SCAN can give a metal moments that are too large, or that the real one lacks, and can choose the wrong order."], "caution": "The crystal's structure or ground state is in some doubt; see the notes after the results.", "values": {"mean_charges_e": {"Hf": 1.67, "Fe": -0.61, "Co": -0.61, "Pt": -2.65, "Al": 1.59}, "charges_of_unlike_sites_e": {"Pt1": -2.68, "Pt2": -2.62}, "mean_basin_volumes_Å3": {"Hf": 12.4, "Fe": 15.2, "Co": 15.3, "Pt": 25.9, "Al": 7.7}}, "structure": {"cell": {"a": 4.425, "c": 6.257}, "sites": [["Hf", "2g", 0, 0.5, 0.2489], ["Fe", "1a", 0, 0, 0], ["Co", "1c", 0.5, 0.5, 0.5], ["Pt", "1b", 0.5, 0.5, 0], ["Pt", "1d", 0, 0, 0.5], ["Al", "2g", 0, 0.5, 0.7529]], "relaxed_in": "r²SCAN", "starting_structure": "a calculated one from the Open Quantum Materials Database"}, "ground_state": {"method": "r²SCAN", "program": "our DFT code", "energy_above_hull_meV_per_atom": 95, "magnetic_order": "ferrimagnetic", "kind_of_order_is_decided_in_this_method": false}, "notes_on_the_results": {"notes": ["The remaining notes are on the crystal's structure and ground state.", "The magnetic order is undecided, since the lowest states are too close to rank with confidence."]}, "run_times": {"this_property": ["Our DFT code, r²SCAN single point with Bader charges (32 atoms, 192 k-points, spin-polarised): 9.2 min on 16 vCPUs (Intel Xeon)."]}}